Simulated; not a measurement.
{"material": "amorphous SiO₂/largely crystalline HfO₂ with an oxide layer of 75% Ta and 25% P", "family": "dipole layers between amorphous silica and largely crystalline hafnia", "design": {"dopant": "Ta", "codopant": "P", "share": 25}, "added_cations_1e14_per_cm2": {"P": 1.81, "Ta": 5.44}, "method": "Learned potentials made this structure. NEP89 quenched the two films, and PET-MAD relaxed them, and then, with every mass set to 25 u, melted the middle of the stack at 5000 K, held it at 3200 K for 4.5 ps, cooled it to 1400 K in 9 ps and then to 100 K, and relaxed it. r²SCAN at 500 eV (PAW, Γ point, dipole correction) then relaxed it for up to 12 steps, towards 0.12 eV/Å. Atoms tagged 0 stayed where the potentials put them, and those tagged 2 moved as one body. The undoped stacks' and crystalline oxides' values were calculated beforehand in the DFT code, with the same PAW files. A threshold shift is the vacuum step of a blank, which is the same stack with a layer of HfO₂, less this stack's. In trials with P alone, no chain of bonds joined the silica to the hafnia in 3 of 16 cells. The shift of such a cell is that of two separate faces with the oxide between them, and not of a bonded gate stack.", "check_against_measurements": "This method missed its check: for six elements, differences between mean shifts were 0.32 V off, where 0.25 was allowed and predicting no change gives 0.44. That supports a large change's direction, and not its size. The other quantities are unchecked.", "limits": "There is no silicon channel, gate metal or fixed charge, and the layer was put at the interface by hand. The potentials have no explicit long-range electrostatics. PET-MAD's energies favour large dipoles more than r²SCAN's do, so it probably exaggerates differences between layers. The slab's free faces can set its gap. The melt's height is fixed by an assumed volume for each oxide, which the added thickness mostly repeats.", "note": "This is one small glass. Its step scatters from glass to glass by 0.6 to 1.2 V, depending on the layer, so only the mean of many is a prediction. A state's shares are as the DFT code divides it among the atoms, and another division would give other shares.", "zero_of_the_shifts": "The blank only adds HfO₂ to HfO₂, which should shift nothing, yet its vacuum step lies 0.26 ± 0.05 V from that of the stack with no layer, for an unknown cause. So the zero of these shifts is unsure by about that much, and those from the blank were mostly more negative than the measured ones. This layer's mean shift is negative from the blank and positive from the stack with no layer, so the calculation doesn't show which way it moves a threshold.", "threshold_shift_of_all_cells_V": {"mean": -0.209, "standard_error": 0.077, "cells": 125, "mean_from_the_stack_with_no_layer": 0.042}, "r2SCAN": {"vacuum_step_hafnia_less_silica_eV": -1.005, "slab_gap_eV": 3.766, "highest_filled_state_shares": {"O": 0.95, "Si": 0.0, "Hf": 0.05, "P": 0.0, "Ta": 0.0}, "lowest_empty_state_shares": {"O": 0.36, "Si": 0.01, "Hf": 0.02, "P": 0.0, "Ta": 0.6}, "threshold_shift_V": -0.14, "largest_force_left_eV_per_angstrom": 0.062, "dopants": {"P": {"effective_coordination_number": 3.98, "oxygen_bond_angstrom": 1.538, "share_of_its_oxygens_on_Si": 0.12, "share_of_its_oxygens_on_Hf": 0.75}, "Ta": {"effective_coordination_number": 4.78, "oxygen_bond_angstrom": 1.916, "share_of_its_oxygens_on_Si": 0.38, "share_of_its_oxygens_on_Hf": 0.42}}, "Si_O_Si_bridges": 42, "oxygens_on_one_Si": 12, "O_O_bonds": 0}, "structure_from_the_learned_potentials": {"cell_angstrom": [10.5, 10.5, 30.0], "elements": "O O O O O O O O O Si O O Si Si O Si Si Si O O O O O O O Si O O O O O Si O O O O O O O O O O Si Si Si O Si O O O Si O O O Si Si O O Si Si Si O Si O Si Si O O Si O Si Si O Hf O O Hf Hf Hf O O Hf Hf O O O O Hf O O O O Hf Hf Hf Hf Hf O O O O Hf Hf O O O Hf O Hf O O O Hf Hf O O Hf O O Hf O Hf O O O Hf Hf O O O O O O Hf O O O O O O O O O O O O O P O O Ta O O O O P Ta O Ta O O Ta O O O O O O O Ta O Ta", "tags": "0110111011010100010100100010011100100001110011011111110100010000010011112111221212211112112211111122211222221222112122222212122111112212221211111111111111111111111111111111", "positions_angstrom": [[2.528, 2.356, 7.833], [2.056, 7.95, 10.95], [9.856, 0.964, 10.407], [9.384, 2.866, 5.56], [3.16, 3.126, 12.351], [9.842, 3.521, 11.486], [10.031, 7.986, 13.754], [5.701, 1.542, 8.218], [4.17, 2.049, 10.261], [2.346, 8.641, 9.54], [9.777, 0.232, 5.83], [0.153, 6.094, 11.866], [1.121, 2.605, 8.607], [0.316, 1.353, 14.48], [4.651, 5.591, 5.29], [5.046, 5.304, 8.444], [5.757, 1.38, 6.605], [10.241, 10.032, 9.698], [10.267, 6.33, 7.645], [8.418, 1.601, 12.486], [6.161, 8.542, 7.948], [0.676, 4.146, 8.45], [4.349, 8.918, 12.419], [8.3, 8.687, 6.278], [2.06, 7.514, 8.431], [2.782, 2.344, 6.214], [2.811, 0.521, 11.804], [6.246, 7.569, 5.505], [6.214, 5.723, 7.413], [9.964, 8.931, 10.904], [1.34, 9.928, 9.353], [9.448, 5.097, 11.418], [2.756, 3.814, 5.526], [6.211, 10.37, 6.131], [6.748, 1.92, 10.507], [10.495, 1.789, 7.765], [9.468, 9.701, 8.284], [2.093, 6.323, 6.121], [4.251, 1.66, 5.992], [3.882, 9.096, 9.275], [1.567, 2.34, 10.186], [6.153, 8.624, 10.468], [6.706, 8.83, 6.451], [8.045, 3.649, 6.146], [3.146, 9.883, 12.936], [5.925, 2.298, 12.89], [3.29, 5.213, 6.109], [6.673, 7.683, 12.788], [0.467, 1.572, 12.852], [4.838, 6.629, 9.351], [2.843, 1.987, 11.151], [5.555, 4.026, 9.316], [6.549, 10.333, 12.337], [5.55, 5.236, 12.654], [1.117, 7.121, 7.16], [6.929, 1.342, 12.004], [1.428, 1.684, 5.565], [7.371, 4.934, 5.318], [9.78, 4.975, 8.412], [9.824, 1.921, 11.75], [6.162, 5.963, 5.807], [6.855, 2.518, 6.17], [9.676, 9.382, 6.713], [8.59, 4.231, 7.586], [10.389, 1.69, 6.134], [5.243, 8.209, 9.22], [3.717, 4.89, 7.639], [0.492, 8.458, 6.468], [5.911, 8.88, 12.033], [9.16, 5.36, 9.842], [5.541, 2.418, 9.539], [6.913, 6.13, 13.137], [3.44, 9.109, 24.71], [3.395, 4.066, 18.656], [10.336, 0.376, 21.033], [4.938, 3.676, 15.061], [1.691, 2.709, 24.28], [1.692, 7.958, 24.277], [10.36, 4.166, 19.028], [6.943, 6.668, 24.646], [1.635, 3.152, 18.9], [3.44, 5.294, 23.179], [5.192, 7.957, 24.278], [10.391, 8.155, 20.806], [10.461, 2.871, 20.733], [5.4, 2.976, 18.72], [7.172, 5.574, 21.042], [10.445, 0.044, 23.179], [8.368, 5.777, 18.74], [1.605, 0.282, 19.245], [10.439, 3.859, 24.703], [5.19, 9.424, 22.89], [1.69, 1.79, 20.56], [5.102, 1.691, 20.567], [7.74, 6.108, 16.544], [10.288, 9.625, 19.306], [6.882, 4.404, 19.433], [8.813, 7.739, 16.17], [10.442, 6.67, 24.646], [3.443, 1.419, 24.652], [1.692, 4.173, 22.888], [6.959, 9.796, 19.33], [3.276, 9.6, 19.283], [8.694, 9.428, 22.886], [1.694, 1.446, 22.698], [8.695, 6.699, 22.692], [8.691, 2.707, 24.273], [10.442, 9.111, 24.704], [8.693, 1.805, 20.622], [6.939, 3.857, 24.699], [5.188, 1.445, 22.692], [6.943, 1.418, 24.643], [8.765, 6.793, 20.511], [1.628, 7.149, 20.647], [5.191, 6.696, 22.694], [6.922, 0.204, 21.049], [5.19, 2.708, 24.273], [8.691, 4.176, 22.885], [8.697, 1.448, 22.69], [10.441, 5.293, 23.178], [1.694, 6.695, 22.694], [6.942, 0.041, 23.177], [8.44, 8.453, 19.362], [3.442, 3.86, 24.705], [3.527, 2.977, 20.536], [6.94, 5.293, 23.177], [3.442, 0.042, 23.183], [10.373, 5.553, 20.784], [5.408, 1.09, 16.081], [6.168, 7.208, 17.349], [2.403, 5.688, 19.52], [3.436, 0.43, 21.018], [1.694, 9.422, 22.886], [8.693, 7.96, 24.274], [5.125, 0.217, 19.07], [3.441, 6.668, 24.649], [10.442, 1.418, 24.649], [5.189, 4.174, 22.883], [3.164, 8.31, 20.783], [6.942, 9.109, 24.703], [8.539, 3.304, 19.23], [0.422, 5.731, 17.806], [6.795, 2.801, 20.856], [8.59, 0.499, 19.047], [3.114, 5.304, 17.031], [8.952, 4.583, 15.964], [1.382, 7.67, 15.986], [9.096, 3.087, 16.201], [7.698, 2.407, 16.361], [1.71, 1.566, 15.263], [4.769, 3.659, 13.241], [10.073, 2.864, 17.33], [5.758, 8.101, 19.609], [6.537, 4.535, 17.232], [6.995, 5.968, 14.705], [5.221, 7.131, 18.542], [0.503, 7.965, 12.176], [1.802, 9.037, 13.223], [5.719, 2.851, 16.714], [9.723, 2.509, 14.898], [8.115, 5.451, 12.278], [1.962, 6.693, 17.513], [1.485, 8.204, 18.803], [10.307, 9.61, 17.299], [3.116, 10.128, 17.167], [5.082, 5.693, 19.104], [3.681, 2.631, 17.035], [10.17, 10.422, 14.766], [3.845, 7.705, 18.122], [3.417, 0.939, 15.996], [3.682, 0.119, 14.27], [10.294, 8.716, 15.656]]}, "structure_after_r2SCAN": {"cell_angstrom": [10.5, 10.5, 30.0], "elements": "O O O O O O O O O Si O O Si Si O Si Si Si O O O O O O O Si O O O O O Si O O O O O O O O O O Si Si Si O Si O O O Si O O O Si Si O O Si Si Si O Si O Si Si O O Si O Si Si O Hf O O Hf Hf Hf O O Hf Hf O O O O Hf O O O O Hf Hf Hf Hf Hf O O O O Hf Hf O O O Hf O Hf O O O Hf Hf O O Hf O O Hf O Hf O O O Hf Hf O O O O O O Hf O O O O O O O O O O O O O P O O Ta O O O O P Ta O Ta O O Ta O O O O O O O Ta O Ta", "tags": "0110111011010100010100100010011100100001110011011111110100010000010011112111221212211112112211111122211222221222112122222212122111112212221211111111111111111111111111111111", "positions_angstrom": [[2.528, 2.356, 7.833], [1.991, 7.936, 10.949], [9.801, 0.944, 10.398], [9.384, 2.866, 5.56], [3.047, 3.076, 12.321], [9.709, 3.489, 11.458], [9.814, 7.994, 13.653], [5.701, 1.542, 8.218], [4.114, 2.022, 10.243], [2.317, 8.635, 9.553], [9.777, 0.232, 5.83], [0.081, 6.026, 11.9], [1.121, 2.605, 8.607], [-0.007, 1.33, 14.475], [4.651, 5.591, 5.29], [5.046, 5.304, 8.444], [5.757, 1.38, 6.605], [10.216, 10.02, 9.703], [10.267, 6.33, 7.645], [8.318, 1.54, 12.474], [6.161, 8.542, 7.948], [0.676, 4.146, 8.45], [4.234, 8.899, 12.457], [8.3, 8.687, 6.278], [2.06, 7.514, 8.431], [2.782, 2.344, 6.214], [2.71, 0.468, 11.761], [6.246, 7.569, 5.505], [6.214, 5.723, 7.413], [9.906, 8.896, 10.868], [1.315, 9.926, 9.362], [9.355, 5.074, 11.416], [2.756, 3.814, 5.526], [6.211, 10.37, 6.131], [6.672, 1.88, 10.525], [10.495, 1.789, 7.765], [9.468, 9.701, 8.284], [2.093, 6.323, 6.121], [4.251, 1.66, 5.992], [3.853, 9.093, 9.274], [1.513, 2.315, 10.177], [6.084, 8.644, 10.494], [6.706, 8.83, 6.451], [8.045, 3.649, 6.146], [3.003, 9.854, 12.931], [5.83, 2.294, 12.905], [3.29, 5.213, 6.109], [6.543, 7.642, 12.79], [0.314, 1.564, 12.877], [4.836, 6.632, 9.344], [2.782, 1.938, 11.128], [5.529, 4.013, 9.315], [6.414, 10.316, 12.392], [5.412, 5.192, 12.521], [1.117, 7.121, 7.16], [6.817, 1.312, 12.03], [1.428, 1.684, 5.565], [7.371, 4.934, 5.318], [9.78, 4.975, 8.412], [9.709, 1.895, 11.737], [6.162, 5.963, 5.807], [6.855, 2.518, 6.17], [9.676, 9.382, 6.713], [8.59, 4.231, 7.586], [10.389, 1.69, 6.134], [5.223, 8.217, 9.217], [3.717, 4.89, 7.639], [0.492, 8.458, 6.468], [5.795, 8.862, 12.06], [9.138, 5.366, 9.833], [5.496, 2.403, 9.54], [6.749, 6.07, 13.076], [2.921, 9.106, 24.659], [2.925, 4.036, 18.602], [9.812, 0.355, 20.978], [4.629, 3.626, 15.007], [1.172, 2.705, 24.229], [1.172, 7.954, 24.227], [9.871, 4.128, 18.99], [6.423, 6.665, 24.596], [1.169, 3.135, 18.857], [2.921, 5.29, 23.128], [4.672, 7.954, 24.228], [9.905, 8.134, 20.746], [9.968, 2.842, 20.675], [4.954, 2.935, 18.683], [6.669, 5.575, 20.99], [9.925, 0.041, 23.128], [7.919, 5.755, 18.702], [1.112, 0.248, 19.212], [9.919, 3.856, 24.652], [4.67, 9.421, 22.839], [1.208, 1.775, 20.507], [4.617, 1.663, 20.529], [7.348, 6.064, 16.519], [9.791, 9.603, 19.265], [6.404, 4.381, 19.409], [8.365, 7.707, 16.012], [9.922, 6.666, 24.595], [2.923, 1.416, 24.601], [1.172, 4.17, 22.837], [6.466, 9.787, 19.258], [2.784, 9.561, 19.261], [8.174, 9.425, 22.835], [1.174, 1.443, 22.647], [8.175, 6.696, 22.641], [8.172, 2.703, 24.222], [9.923, 9.108, 24.653], [8.19, 1.779, 20.572], [6.419, 3.854, 24.648], [4.668, 1.442, 22.641], [6.423, 1.415, 24.592], [8.272, 6.781, 20.471], [1.134, 7.112, 20.594], [4.672, 6.693, 22.644], [6.425, 0.183, 20.988], [4.67, 2.704, 24.222], [8.171, 4.173, 22.834], [8.177, 1.445, 22.639], [9.921, 5.29, 23.127], [1.174, 6.692, 22.644], [6.422, 0.038, 23.126], [7.939, 8.44, 19.326], [2.922, 3.857, 24.655], [3.049, 2.947, 20.483], [6.421, 5.29, 23.127], [2.922, 0.039, 23.133], [9.878, 5.533, 20.748], [5.063, 1.014, 16.19], [5.709, 7.142, 17.259], [1.963, 5.658, 19.494], [2.93, 0.414, 20.975], [1.175, 9.418, 22.835], [8.173, 7.956, 24.224], [4.621, 0.18, 19.045], [2.922, 6.665, 24.599], [9.922, 1.415, 24.599], [4.669, 4.171, 22.833], [2.671, 8.274, 20.751], [6.422, 9.106, 24.652], [8.047, 3.273, 19.181], [-0.046, 5.722, 17.806], [6.302, 2.79, 20.83], [8.086, 0.481, 18.98], [2.628, 5.262, 16.993], [8.607, 4.557, 15.98], [0.937, 7.642, 15.95], [8.719, 3.048, 16.162], [7.31, 2.394, 16.254], [1.353, 1.493, 15.31], [4.635, 3.638, 13.189], [9.641, 2.779, 17.327], [5.298, 8.057, 19.519], [6.149, 4.492, 17.198], [6.715, 5.833, 14.641], [4.762, 7.09, 18.455], [0.399, 7.918, 12.163], [1.664, 8.998, 13.22], [5.333, 2.816, 16.698], [9.403, 2.502, 14.87], [8.008, 5.441, 12.253], [1.498, 6.666, 17.48], [1.016, 8.176, 18.763], [9.84, 9.558, 17.25], [2.68, 10.081, 17.146], [4.621, 5.653, 19.021], [3.285, 2.627, 16.952], [9.803, 10.406, 14.7], [3.379, 7.656, 18.054], [3.061, 0.889, 16.0], [3.451, 0.145, 14.263], [9.865, 8.699, 15.6]]}, "run_times": ["melt and quench of 2 cells with the learned potential PET-MAD, 64 runs (172 atoms): 3,131 to 8,071 s each on 4 vCPUs (AMD EPYC).", "r²SCAN relaxation, 128 runs (172 atoms): 114 to 1,486 s each on 16 vCPUs (AMD EPYC, Intel Xeon).", "HSE06 single point, 4 runs (172 atoms): 612 to 1,026 s each on 16 vCPUs (AMD EPYC, Intel Xeon)."]}